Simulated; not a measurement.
{"formula": "RhAg4Zn5", "space_group": "P4/mmm", "property": "orbital make-up of the electronic states", "method": {"name": "r²SCAN, with Löwdin's projections of the states", "program": "our DFT code", "known_error": "In our tests on 61 crystals, our DFT code and VASP agreed within 0.05 eV on a centre and 1 point on a share nine times in ten, but another choice of orbitals often changes a share by 10 to 60% of itself, and typically moves a centre by 0.1 eV, or by 0.3 for an early metal's d and 0.7 for a metal's p."}, "notes": ["Our DFT code projects the states on free atoms' orbitals, made orthogonal by Löwdin's method, and our own script averages over energy, so counts and shares are approximate.", "A shell's centre is the mean energy of the middle 80% of its filled states, over all its element's atoms, and its marks are the means around their 10% and 90% points. Its count includes its share of the bonds, so a formally empty shell has one too.", "In our tests against measurement (in arXiv:1505.05245 and arXiv:2007.11150), r²SCAN put the d states of Zn and Cd 1.6 to 3.2 eV too high.", "Energies are from the Fermi level, and states are counted down to −12 eV, or −17 for Zn 3d. A shell may have gaps between its marks, so its centre is a mean and needn't be a level. Weight in a distant band can pull a mark far out, and the centre too.", "Densities of states are of both spins, and are converged to about 5%, except beside narrow peaks and in dips. Those at the Fermi level are averaged over about 0.1 eV, so beside a steep edge they take in its tail."], "caution": "Some of these results are doubtful; see the notes after them.", "structure": {"cell": {"a": 3.011, "c": 16.62}, "sites": [["Rh", "1a", 0, 0, 0], ["Ag", "2g", 0, 0, 0.1905], ["Ag", "2g", 0, 0, 0.3981], ["Zn", "1d", 0.5, 0.5, 0.5], ["Zn", "2h", 0.5, 0.5, 0.0865], ["Zn", "2h", 0.5, 0.5, 0.2943]], "relaxed_in": "r²SCAN", "starting_structure": "a calculated one from the Alexandria database"}, "values": {"filled_shells": {"Rh 4d": {"electrons_per_atom": 8.8, "centre_eV": -2.33, "lower_mark_eV": -5.1, "upper_mark_eV": -1.0}, "Ag 4d": {"electrons_per_atom": 9.9, "centre_eV": -5.4, "lower_mark_eV": -6.9, "upper_mark_eV": -4.4}, "Zn 3d": {"electrons_per_atom": 10.0, "centre_eV": -7.66, "lower_mark_eV": -8.1, "upper_mark_eV": -6.7}}, "states_at_the_fermi_level_per_eV_per_atom": 0.23, "mean_states_per_eV_per_atom_in_ranges_from_the_fermi_level": {"−1.5 to 0 eV": 0.41, "−0.3 to 0 eV": 0.25, "0 to 0.3 eV": 0.23, "0 to 1.5 eV": 0.25}, "shares_at_the_fermi_level_percent": {"Rh 4d": 14, "Ag 4d": 6, "Zn 3d": 1, "the rest": 78}, "states_at_the_fermi_level_per_eV_per_atom_of_its_element": {"Rh 4d": 0.34, "Ag 4d": 0.034, "Zn 3d": 0.006}}, "ground_state": {"method": "r²SCAN", "program": "our DFT code", "energy_above_hull_meV_per_atom": 42, "magnetic_order": "none"}, "notes_on_the_results": {"notes": ["Within 1.5 eV of the Fermi level the density of states, per eV and atom and averaged over about 0.1 eV, is highest (0.74) at −1.45 eV. It stays above half of that from −1.93 to −0.83 eV, which reaches beyond those 1.5 eV. Within 1.5 eV of the Fermi level it is lowest (0.22) at the upper end of that range.", "The rest of the states lies in shells that aren't named, such as most elements' outer s, or in no orbital, as between the atoms. At the Fermi level it is so large that the named shells are a poor description. Most metals' empty p shells aren't projected on, so their neighbours' counts and shares take in part of that weight."]}, "run_times": {"this_property": ["Our DFT code, r²SCAN single point with density of states (10 atoms, 432 k-points, 1,936-point k-mesh for the density of states): 19 s on 16 vCPUs (AMD EPYC)."]}}